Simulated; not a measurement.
{"formula": "YTaO4", "space_group": "C2/c", "property": "Raman spectrum", "method": {"name": "harmonic modes at Γ, from force constants, Born charges and Raman tensors by perturbation theory in r²SCAN, with Placzek's formula for a powder's areas at 532 nm and 300 K, off resonance", "program": "The DFT code, with our own scripts for the modes, their symmetries and their areas", "known_error": "In our tests on 40 insulators, half of 110 measured Raman lines were met within 1.4%, and nine in ten within 7%; the line of largest area was the one that is measured strongest in 8 of 10 crystals (whose spectra we took from memory), and no efficiency was set against a measured one."}, "notes": ["Strongest means of largest area. Widths aren't calculated, and a narrow line may stand taller.", "Only a few kinds of bond are examined in naming a mode's motion, so it may also stretch others.", "The values leave out spin–orbit coupling.", "The remaining notes are on the crystal's structure and ground state.", "In a wide-gap oxide of Ti, V, Nb, Ta, Mo or W, the gap in r²SCAN is typically 0 to 15% below the measured edge of absorption, by our tests."], "structure": {"cell": {"a": 6.99, "b": 10.966, "c": 5.06, "beta": 130.65}, "sites": [["Y", "4e", 0, 0.1314, 0.25], ["Ta", "4e", 0, 0.6018, 0.25], ["O", "8f", 0.1575, 0.2903, 0.6607], ["O", "8f", 0.2426, 0.4686, 0.2118]], "relaxed_in": "r²SCAN", "starting_structure": "a calculated one from the Materials Project"}, "values": {"lines_allowed_by_symmetry": 18, "strongest_line_cm-1": 820, "strongest_line_percent_of_area": 27, "strongest_line_efficiency_1e-9_per_cm_per_sr": 230, "total_efficiency_1e-9_per_cm_per_sr": 840, "lines": [{"frequency_cm-1": 115, "symmetry": "Ag", "area_percent_of_strongest": 46, "kinetic_energy_and_motion": "Ta 71%, Y 16%; shifts TaO₄ groups"}, {"frequency_cm-1": 122, "symmetry": "Bg", "area_percent_of_strongest": 5, "kinetic_energy_and_motion": "Ta 70%, Y 25%; shifts TaO₄ groups"}, {"frequency_cm-1": 156, "symmetry": "Bg", "area_percent_of_strongest": "<1", "kinetic_energy_and_motion": "Y 50%, Ta 45%"}, {"frequency_cm-1": 196, "symmetry": "Bg", "area_percent_of_strongest": 5, "kinetic_energy_and_motion": "Y 55%, Ta 34%"}, {"frequency_cm-1": 214, "symmetry": "Bg", "area_percent_of_strongest": 2, "kinetic_energy_and_motion": "Y 62%, Ta 28%"}, {"frequency_cm-1": 220, "symmetry": "Ag", "area_percent_of_strongest": 11, "kinetic_energy_and_motion": "Y 74%, O 15%"}, {"frequency_cm-1": 237, "symmetry": "Ag", "area_percent_of_strongest": 23, "kinetic_energy_and_motion": "O 93%; turns TaO₄ groups"}, {"frequency_cm-1": 323, "symmetry": "Ag", "area_percent_of_strongest": 61, "kinetic_energy_and_motion": "O 91%; bends TaO₄ groups"}, {"frequency_cm-1": 330, "symmetry": "Bg", "area_percent_of_strongest": 3, "kinetic_energy_and_motion": "O 93%; turns TaO₄ groups"}, {"frequency_cm-1": 345, "symmetry": "Ag", "area_percent_of_strongest": 63, "kinetic_energy_and_motion": "O 97%; bends TaO₄ groups"}, {"frequency_cm-1": 373, "symmetry": "Bg", "area_percent_of_strongest": 4, "kinetic_energy_and_motion": "O 89%; turns TaO₄ groups"}, {"frequency_cm-1": 422, "symmetry": "Bg", "area_percent_of_strongest": 6, "kinetic_energy_and_motion": "O 99%; bends TaO₄ groups"}, {"frequency_cm-1": 447, "symmetry": "Bg", "area_percent_of_strongest": 10, "kinetic_energy_and_motion": "O 99%; bends TaO₄ groups"}, {"frequency_cm-1": 479, "symmetry": "Ag", "area_percent_of_strongest": 9, "kinetic_energy_and_motion": "O 99%; bends TaO₄ groups"}, {"frequency_cm-1": 663, "symmetry": "Bg", "area_percent_of_strongest": 12, "kinetic_energy_and_motion": "O 96%; stretches Ta–O antisymmetrically"}, {"frequency_cm-1": 670, "symmetry": "Ag", "area_percent_of_strongest": 4, "kinetic_energy_and_motion": "O 94%; stretches Ta–O antisymmetrically"}, {"frequency_cm-1": 703, "symmetry": "Bg", "area_percent_of_strongest": 5, "kinetic_energy_and_motion": "O 93%; stretches Ta–O antisymmetrically"}, {"frequency_cm-1": 820, "symmetry": "Ag", "area_percent_of_strongest": 100, "kinetic_energy_and_motion": "O 97%; stretches Ta–O"}], "optical_modes_by_where_symmetry_allows_them": {"Raman": "8Ag + 10Bg", "infrared": "7Au + 8Bu"}, "mean_electronic_permittivity": 4.29}, "measured": ["The measured highest Raman-active phonon that isn't an LO mode is 825 cm⁻¹, at room temperature, by Raman spectroscopy (Feng et al., Physical Review B, 2014).", "A measured frequency includes anharmonicity, which a harmonic one leaves out, and a mode that the measurement doesn't see can lie higher."], "ground_state": {"method": "r²SCAN", "program": "dft", "energy_above_hull_meV_per_atom": 0, "magnetic_order": "none"}, "notes_on_the_results": {"notes": ["In the vibration at 820 cm⁻¹, with the largest move of an atom taken as 0.1 Å, the first-order changes of length include +0.03 to +0.10 Å for Ta–O (1.86 to 1.94 Å long, and changing most at 1.86) and −0.07 to −0.02 Å for Y–O (2.29 to 2.45 Å long, and changing most at 2.36).", "A separate calculation of its harmonic spectrum, by frozen waves, found no imaginary mode at its own wavevectors."]}, "run_times": {"this_property": ["r²SCAN DFPT Γ-point phonons, permittivity and Born charges with their ground state (12 atoms, 75 k-points, further k-points of its own for the field's response): 18 s on 16 vCPUs (AMD EPYC).", "r²SCAN DFPT Raman tensors and χ⁽²⁾ with their ground state (12 atoms, 3×3×3 k-mesh, 45-point k-mesh for the density and further k-points of its own for the field's response): 30 s on 16 vCPUs (AMD EPYC).", "Together these used 13 vCPU-minutes."]}}